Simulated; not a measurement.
{"formula": "C10H8N4", "space_group": "P-1", "property": "relaxed structure and formation energy", "method": {"name": "r²SCAN+rVV10", "program": "dft", "known_error": "On molecular and organic crystals with hydrogen in our tests, none with a Hubbard U, it put 14 formation energies 0.1 eV per atom below their measured enthalpies, and made volumes 5% too small, on average. Its competing phases and elements may have used any of our builds. Put on one zero, their energies agreed within 0.13 meV per atom in nine of ten, but about one magnetic run in fifty ended in another state."}, "notes": ["The hull is built from a list of measured and predicted phases of these elements, in the same method. Most of those were relaxed by a learned potential and then loosely by DFT, which in a few left the potential's cell as it was.", "The formation energy leaves out zero-point energy, which matters with so much hydrogen.", "The cohesive energy is relative to free atoms, and not to free molecules.", "An organic compound can lie far above the hull and still keep, since its bonds change only over high barriers.", "A label such as C1 counts that element's sites, in the structure's order.", "The formation energy is relative to graphite, H₂ molecules and N₂ molecules.", "Our list of phases has no other structure of this formula, so none was compared."], "caution": "Some of these results are doubtful; see the notes after them.", "structure": {"cell": {"a": 3.652, "b": 5.743, "c": 10.215, "alpha": 89.51, "beta": 96.39, "gamma": 97.5}, "sites": [["C", "2i", 0.0164, 0.3602, 0.1998], ["C", "2i", 0.039, 0.6052, 0.6697], ["C", "2i", 0.0789, 0.8646, 0.8534], ["C", "2i", 0.2419, 0.0427, 0.7767], ["C", "2i", 0.2947, 0.9881, 0.649], ["H", "2i", 0.0425, 0.5652, 0.3778], ["H", "2i", 0.1328, 0.5022, 0.1401], ["H", "2i", 0.3289, 0.2168, 0.8176], ["H", "2i", 0.4246, 0.1208, 0.5862], ["N", "2i", -0.0101, 0.1044, 0.015], ["N", "2i", 0.1926, 0.7745, 0.5949]], "relaxed_in": "r²SCAN+rVV10", "before_relaxation": {"source": "a measured one from the Crystallography Open Database", "space_group": "P-1", "cell": {"a": 3.776, "b": 5.869, "c": 10.316, "alpha": 90.17, "beta": 95.41, "gamma": 99.26}, "sites": [["C", "2i", 0.0258, 0.3547, 0.2012], ["C", "2i", 0.0349, 0.6097, 0.6704], ["C", "2i", 0.0699, 0.866, 0.8517], ["C", "2i", 0.2341, 0.04, 0.7765], ["C", "2i", 0.2891, 0.9856, 0.6506], ["H", "2i", 0.037, 0.544, 0.3712], ["H", "2i", 0.144, 0.484, 0.1467], ["H", "2i", 0.311, 0.191, 0.8091], ["H", "2i", 0.4, 0.102, 0.5963], ["N", "2i", 0.0041, 0.1032, 0.016], ["N", "2i", 0.1903, 0.7751, 0.596]]}}, "values": {"formation_energy_eV_per_atom": 0.115, "energy_above_hull_meV_per_atom": 300, "cohesive_energy_eV_per_atom": 5.11, "band_gap_eV": 1.89, "gap_is_direct": false, "least_direct_gap_eV": 1.92, "density_g_per_cm3": 1.45, "volume_Å3_per_atom": 9.6, "magnetic_order": "none", "dimensions_of_bonding": 0, "is_polar": false, "nearest_neighbours_Å": {"C–H": 1.08, "N–N": 1.25, "C–N": 1.34, "C–C": 1.38}, "neighbours": {"C1 and C4": "1 H at 1.08 Å and 2 C at 1.38 to 1.39 Å (C–C–C 118°)", "C2 and C5": "1 H at 1.09 Å, 1 N at 1.34 Å and 1 C at 1.38 to 1.39 Å (N–C–C 123°)", "C3": "2 C at 1.39 Å and 1 N at 1.41 Å", "H1, H2, H3 and H4": "1 C at 1.08 to 1.09 Å", "N1": "1 N at 1.25 Å and 1 C at 1.41 Å (N–N–C 114°)", "N2": "2 C at 1.34 Å (118° apart)"}, "lowest_mixture_of_other_formulas": [{"formula": "C", "share_of_atoms": 0.409}, {"formula": "NH3", "space_group": "P2_13", "share_of_atoms": 0.364, "formation_energy_eV_per_atom": -0.365, "structure_is_from": "the Materials Project"}, {"formula": "C3H6N6", "space_group": "P2_1/c", "share_of_atoms": 0.227, "formation_energy_eV_per_atom": -0.23}], "energy_above_that_mixture_meV_per_atom": 300}, "measured": ["Measured at 190 K: a = 3.776 Å, b = 5.869 Å, c = 10.316 Å, α = 90.17°, β = 95.41° and γ = 99.26° (Hutchins et al., CrystEngComm, 2016; COD 7226342). The relaxed volume is 6.0% smaller. In the measured cell, the relaxed fractional coordinates put every atom but H within 0.06 Å of its measured place, and every H within 0.18 Å. A measured place of H is often rough, above all where it was found with X-rays, which hardly see H and put it too near the atom that it is bonded to.", "Measured: volume 10.44 Å³/atom (298 K, diffraction).", "Measured: volume 10.21 Å³/atom (190 K, diffraction)."], "notes_on_the_results": {"notes": ["DFT reaches this structure both by itself and after a learned potential has taken the relaxation's first steps. No distortion of lower symmetry was looked for, except any that an order of spins or orbitals brings, so the crystal may be unstable against one.", "Its volume ends 6% smaller than in the measured structure from which it began. The calculation leaves out thermal and zero-point expansion.", "The strongest bonds, judged by their lengths, form separate C₁₀H₈N₄ groups, and the shortest contact between those is H–H at 2.38 Å. Between atoms other than H it is C–N at 3.29 Å.", "No moments survive from a start with parallel spins.", "The band gap is indirect, from the zone-boundary point k = (−0.5, 0.5, 0.5) to the zone-boundary point k = (0.5, −0.5, 0). The least direct gap lies at the zone-boundary point k = (−0.5, 0.5, 0.5). Here k is in the reciprocal axes of the conventional cell.", "In our tests on crystals of molecules, so narrow a gap in r²SCAN+rVV10 was typically 25 to 40% narrower than HSE06's, which may itself be too narrow."]}, "run_times": {"relaxation_and_ground_state": ["The learned potential PET-MAD, first guess at the structure, which DFT may not use (22 atoms): 13 s on 4 vCPUs (Intel Xeon).", "r²SCAN+rVV10 single point, 2 runs (22 atoms, 40 k-points, spin-polarised): 5 s each on 16 vCPUs (AMD EPYC).", "r²SCAN+rVV10 relaxation, 5 runs (22 atoms): from 5 s (48 k-points, 2 steps) to 13 s (40 k-points, 12 steps) on 16 vCPUs (AMD EPYC), summing to 39 s.", "r²SCAN+rVV10 single point with band energies, 3 runs (22 atoms, 48 k-points): from 3 s (bands at 67 k-points) to 7 s (bands at 177 k-points) on 16 vCPUs (AMD EPYC), summing to 15 s.", "Together these used 18 vCPU-minutes."]}}